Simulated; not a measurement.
{"formula": "CuRhSnS4", "space_group": "Imma", "property": "refractive index and optical absorption", "method": {"name": "r²SCAN by independent particles, moved to HSE06's gap, without excitons, local fields, phonons or spin–orbit coupling", "program": "dft", "known_error": "In our tests on 54 crystals with direct gaps over 1.2 eV, it missed the refractive index measured below the gap by 3% on average, while Abbe numbers were about a quarter too high, and absorption near the edge was often only half the measured."}, "notes": ["The onsets share the error of HSE06's gap. In our tests on 13 compounds of Ru, Rh or Os without moments, to which it gave under 2.3 eV, HSE06's gap was always wider than the measured one, by 0.35 eV on average.", "The remaining notes are on the crystal's structure and ground state.", "r²SCAN puts Cu's and Ag's filled d levels too high, so such a compound's gap is typically 0.6 to 1.1 eV too narrow, and can close."], "caution": "Some of these results are doubtful; see the notes after them.", "values": {"refractive_index_at_long_wavelengths": 3.21, "electronic_permittivity": 10.3, "refractive_index_at_589_nm": 4.12, "refractive_index_at_589_nm_by_polarisation": {"along a": 4.16, "along b": 4.2, "along c": 4.01}, "birefringence_at_long_wavelengths": 0.035, "birefringence_at_589_nm": 0.187, "abbe_number": null, "onset_of_direct_absorption_at_1_per_μm_eV": 1.82, "onset_above_band_gap_eV": 0.26, "onset_of_direct_absorption_at_10_per_μm_eV": 2.13, "direct_absorption_at_589_nm_per_μm": 8.5, "efficiency_of_an_ideal_solar_cell_0.5_μm_thick_by_direct_absorption_percent": 22.7}, "structure": {"cell": {"a": 7.175, "b": 7.209, "c": 10.108}, "sites": [["Cu", "4e", 0, 0.25, 0.6304], ["Rh", "4c", 0.25, 0.25, 0.25], ["Sn", "4a", 0, 0, 0], ["S", "8h", 0, 0.0265, 0.2498], ["S", "8i", 0.2487, 0.25, 0.4864]], "relaxed_in": "r²SCAN", "starting_structure": "a calculated one from the Alexandria database"}, "ground_state": {"method": "r²SCAN", "program": "dft", "energy_above_hull_meV_per_atom": 0, "magnetic_order": "none"}, "notes_on_the_results": {"notes": ["Every transition is moved up by 0.62 eV, which makes the least direct gap 1.60 eV, as in HSE06. The band gap in HSE06 is 1.56 eV, and without phonons nothing is absorbed between the two.", "The transition across r²SCAN's least direct gap, at Γ, is forbidden or nearly so: its Kane energy 2|p|²/m is under 0.01 eV. The first transition at that point whose mean Kane energy is 1 eV or more lies 0.47 eV higher.", "Some polarisation reaches 1 per μm at 1.79 eV, and at 1.97 eV all of them do, a spread of 0.18 eV. By axis, it is first reached at 1.97 eV along a, 1.80 eV along b and 1.79 eV along c.", "Up to 9 eV, the mean ε₂, smoothed, has peaks of 12 at 3.3 eV and 9.3 at 5.4 eV.", "Light of 589 nm lies above the direct gap, so the index there is the real part of a complex one, which we haven't tested and which can change fast with the wavelength. The mean index rises by 0.0081 from 656 to 486 nm, for an Abbe number of 384.0, which doesn't count, since the crystal absorbs at or near those wavelengths.", "Sunlight (AM1.5G) offers 27.0 mA/cm² above the band gap of 1.56 eV, of which a film 500 nm thick on a mirror, with no reflection at its front, absorbs 19.7. With only the radiative loss of a perfect absorber with that gap, a film's efficiency would be 22.7%."]}, "run_times": {"this_property": ["HSE06 single point with band energies (14 atoms, 4×4×4 k-mesh, bands at 5 k-points): 49 s on 16 vCPUs (AMD EPYC).", "r²SCAN single point with independent-particle optics, 2 runs (14 atoms, 5×5×5 k-mesh): 29 s (1 k-point for the optics, 30 empty bands) and 6.0 min (62 empty bands) on 4 vCPUs (AMD EPYC).", "Together these used 39 vCPU-minutes."]}}